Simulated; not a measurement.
{"title": "HF breaking the last Ge–Ge back bond of (*Ge)GeH₂Cl, on Ge(111), with one H on each top Ge atom", "sort": "cleavage of the last back bond", "process": "chemical etching, by neutral molecules or atoms in a vacuum, with no ions, light or solvent", "equation": "(*Ge)GeH₂Cl + HF(g) → *GeH + GeH₂ClF(g)", "notation": "A star marks an atom that is bound to the rest of the solid, a dot a dangling bond, and (g) one molecule or atom in the gas.", "surface": "Ge(111), with one H on each top Ge atom. In place of one H, a further Ge atom with H, H and Cl was bound to the surface.", "molecules": ["HF, hydrogen fluoride"], "series": [{"series": "A molecule breaks one of a surface atom's bonds (the proton's relay: none; the surface: Ge(111), with one H on each top Ge atom; the site: 1; the bond: to *Ge (a back bond); the atom's end groups: H₂Cl; the atom's bonds to the solid: 1; the added atom: Ge)", "what_changes": "the etchant", "here": "HF"}, {"series": "A molecule breaks one of a surface atom's bonds (the etchant: HF; the surface: Ge(111), with one H on each top Ge atom; the site: 1; the bond: to *Ge (a back bond); the atom's end groups: H₂Cl; the atom's bonds to the solid: 1; the added atom: Ge)", "what_changes": "the proton's relay", "here": "none"}, {"series": "A molecule breaks one of a surface atom's bonds (the etchant: HF; the proton's relay: none; the surface: Ge(111), with one H on each top Ge atom; the site: 1; the bond: to *Ge (a back bond); the atom's bonds to the solid: 1; the added atom: Ge)", "what_changes": "the atom's end groups", "here": "H₂Cl"}], "method": {"slab": "The slab was cut from the bulk crystal, with 3 bilayers and an H-capped back. The lowest bilayer and its H are held. For this record DFT relaxed all but the 27 held atoms of the slab's 75 (Ge₅₅H₁₉Cl), in a periodic cell of 12.00 by 12.00 Å at 120° (1.25 nm²) that is 27.5 Å high. The cell's sides and the held atoms' places were set beforehand, with our DFT code, another plane-wave PAW code.", "dft": "Plane-wave PAW DFT in VASP 6.6.1, with a cutoff of 500 eV, a 2×2 mesh of k-points shifted from Γ by 0.5 and 0.5 of a step, Gaussian smearing of 0.01 eV and a dipole correction. Each gas is one molecule in a box, at the same cutoff. The PAW datasets are VASP's Cl_h, F_GW_new, Ge_GW, Ge_d and H_GW, whose projectors are applied in real space on slabs. Of an element's two, the one with the d shell as valence is for its atoms in the bonds that the search named, those that leave, those bound to N, O or F before the step, and a gas's. Structures were converged on r²SCAN+rVV10's own forces, to 0.045 eV/Å unless a doubt says otherwise, by our optimiser, in which a learned potential only chooses the next point. Each energy is then a single point from a fresh start, with its total moment held at a whole number. Where a closed shell on a slab had orbitals that polarise easily, or a narrow gap, a start with opposed moments was tried too, and a triplet if that won, if the gap was narrow or, in r²SCAN+rVV10, if one atom had filled and empty levels close together. A molecule with a small gap was tried at other total moments. Other methods began from r²SCAN+rVV10's moments, and on a slab kept an open shell's total. The lowest state is given, and that search can miss a lower one. The values in HSE06-D3(BJ), rev-vdW-DF2 and RPBE are such single points on r²SCAN+rVV10's structures, and not those methods' own minima or saddles. RPBE has no dispersion term, so can put a state that dispersion binds, as it does a large adsorbed molecule, far too high. Short launches in RPBE start each run, seed its spins, and print the charges of r²SCAN+rVV10's orbitals, which they then hold still. Their energies and forces, of which VASP can warn, aren't used. HSE06's exact exchange is on VASP's coarser grid (PRECFOCK = Fast), which by an estimate puts about 1% of such cases off by 0.02 to 0.05 eV, or over 10% of a small value.", "search": "Paths were searched with the potential PET-MAD (PET-MAD-S 1.6, learned from r²SCAN without spin), with D3(BJ) added. From 1 choice of reacting atoms it relaxed 112 poses with the bonds half made, tried to climb from 16 of them to saddles, and drove the bonds from 10 other starts, and found 19 paths, repeats included. 4 of the lowest paths were then tried in DFT. The record gives one that runs downhill from the gas if there is one, and otherwise the lowest, preferring those without side reactions. Each saddle has a negative curvature in DFT, and was followed down on both sides. A lower path, or another reaction altogether, may exist. Any barrier between the gas and the path's start wasn't searched for in DFT. Beside those counts, a second search from 40 new starts, with another learned potential, offered DFT one further path. The lowest product was also sought by a second search, from new starts.", "clusters": "A value “on a cluster” is the slab's in HSE06-D3(BJ), plus the named method's less HSE06-D3(BJ)'s on H12ClFGe5, which is cut from each structure around the reacting atoms, with H on its 9 cut bonds. A gas is its own cluster. Those runs are PySCF's, all-electron and scalar-relativistic (X2C), with density fitting and no counterpoise correction. The functionals are in x2c-TZVPPall with added diffuse functions, and the VV10 and rVV10 terms are evaluated on densities that were converged without them. CCSD(T) is on restricted Hartree–Fock orbitals in x2c-TZVPPall, with a frozen core, and without the empty natural orbitals that MP2 and HSE06 hardly fill. MP2 adds those orbitals and the step to x2c-QZVPPall with diffuse functions, without extrapolating. Whatever the cluster leaves out, such as most of a molecule's binding by dispersion, stays the hybrid's. As a test of the cut, the change from r²SCAN+rVV10 to HSE06-D3(BJ) in the barrier differs by 0.02 eV between cluster and slab, or 1% of that value. In six steps of deposition, ωB97M-V's values on a cluster lay a mean 0.07 eV (6%) from its values on the whole slab in our DFT code, mostly binding more, and 0.19 eV (25%) for one adsorption.", "zero_point_terms": "They are harmonic, from the vibrations of 10 atoms at and around the reacting bonds, with all the others held. DFT's are from central differences of 0.03 Å, which soften the turning of an X–H, so that a free H₂'s or HF's reads up to about 200i cm⁻¹. "}, "known_errors": ["Where 17 saddles from the same search were set against experiments, mostly for small molecules on silicon and metals, r²SCAN+rVV10's energy from the gas was off by 0.38 eV on average (70% of their mean size), and too low in 16. Against seven measured activation energies of eliminations from silanes, halodisilanes and germanes in the gas, r²SCAN+rVV10 with zero-point terms was off by 0.18 eV on average (8%), and missed our mark on the changes between like reactions (0.28 eV off, or about 100% of their mean size). On those molecules ωB97M-V (7%) and CCSD(T) (5%) met our marks. The highest step of one atom's removal didn't predict the measured activation energies of eight whole etches of Si and SiO₂, and missed our mark. Three of those, all by halogens or their atoms, had a stage for which no path to a stable product was found, and the other five were off by 0.8 eV on average (about 80%). These checks, and any counts of repeated searches, are from calculations in our DFT code, another code. The quickest 26 of 28 steps that were searched afresh in both codes had the same sort of outcome, though in one a search found only a part of the path. Their r²SCAN+rVV10 barriers and other energies differed by a mean 0.018 eV (under 2%), and by at most 0.05 eV but for two reaction energies (0.13 and 0.28 eV), whose searches probably found different products. The other 2 weren't compared.", "In a random 44 steps with a whole barrier, a harder search from another seed moved that by a mean 0.04 eV (3%), and lowered no highest saddle by over 0.05 eV, but in two it found only a barrier 0.3 or 0.5 eV (5 or 48%) higher. Of eight with a partial or stray path, it lowered one by 1.05 eV (75% of those barriers' mean). Of 11 with no barrier, it gave a saddle in one. ", "Energies are electronic ones, extrapolated to no smearing, with no zero-point, thermal or entropy terms and no spin–orbit coupling. They hold for this slab and coverage, and the slab's size wasn't varied for this case."], "reacting_bonds": {"mechanism_searched": "The reacting Ge atom gains F, and the Ge atom from which it parts gains H.", "site_and_mechanism": "directly", "bonds_to_form": ["Ge72–F76", "Ge46–H77"], "bonds_to_break": ["F76–H77", "Ge72–Ge46"]}, "outcome": "One saddle was found on the path.", "values": [{"quantity": "barrier", "definition": "The energy of the saddle less that of the path's start.", "eV": {"r²SCAN+rVV10": 1.9, "CCSD(T) on a cluster": 2.26, "HSE06-D3(BJ)": 2.07, "rev-vdW-DF2": 1.81, "RPBE": 1.81, "ωB97M-V on a cluster": 2.12}, "agreement": "The slab's 3 methods with dispersion span 0.26 eV, or 14% of r²SCAN+rVV10's value.", "zero_point_term_to_add_eV": {"r²SCAN+rVV10": -0.1}}, {"quantity": "saddle's energy from the gas", "definition": "The energy of the saddle less that of the reactants apart. It's negative where the saddle lies below the gas's level.", "eV": {"r²SCAN+rVV10": 1.58, "CCSD(T) on a cluster": 2.02, "HSE06-D3(BJ)": 1.79, "rev-vdW-DF2": 1.52, "RPBE": 1.71, "ωB97M-V on a cluster": 1.85}, "agreement": "The slab's 3 methods with dispersion agree on the sign, and span 0.27 eV, or 17% of r²SCAN+rVV10's value. RPBE, without dispersion, has the same sign as r²SCAN+rVV10.", "zero_point_term_to_add_eV": {"r²SCAN+rVV10": -0.04}}, {"quantity": "reverse barrier", "definition": "The energy of the saddle less that of the path's end.", "eV": {"r²SCAN+rVV10": 1.67, "CCSD(T) on a cluster": 2.02, "HSE06-D3(BJ)": 1.71, "rev-vdW-DF2": 1.53, "RPBE": 1.79, "ωB97M-V on a cluster": 1.92}, "agreement": "The slab's 3 methods with dispersion span 0.18 eV, or 11% of r²SCAN+rVV10's value.", "zero_point_term_to_add_eV": {"r²SCAN+rVV10": -0.06}}, {"quantity": "adsorption energy", "definition": "The energy of the path's start less that of the reactants apart. It's negative where the gas binds, before it reacts. Only places near the reacting sites were searched.", "eV": {"r²SCAN+rVV10": -0.32, "CCSD(T) on a cluster": -0.23, "HSE06-D3(BJ)": -0.28, "rev-vdW-DF2": -0.29, "RPBE": -0.1, "ωB97M-V on a cluster": -0.27}, "agreement": "The slab's 3 methods with dispersion agree on the sign, and span 0.04 eV, or 12% of r²SCAN+rVV10's value. RPBE, without dispersion, has the same sign as r²SCAN+rVV10.", "zero_point_term_to_add_eV": {"r²SCAN+rVV10": 0.05}}, {"quantity": "reaction energy", "definition": "The energy of the products apart less that of the reactants apart. It's negative where the step releases energy. The surface after was relaxed from this path's end, and may not be in its lowest form.", "eV": {"r²SCAN+rVV10": 0.09, "CCSD(T) on a cluster": 0.24, "HSE06-D3(BJ)": 0.36, "rev-vdW-DF2": 0.15, "RPBE": -0.2, "ωB97M-V on a cluster": 0.18}, "agreement": "The slab's 3 methods with dispersion agree on the sign, and span 0.27 eV. RPBE, without dispersion, has the opposite sign to r²SCAN+rVV10.", "zero_point_term_to_add_eV": {"r²SCAN+rVV10": 0.0}}, {"quantity": "reaction energy before anything leaves", "definition": "The energy of the path's end less that of the reactants apart.", "eV": {"r²SCAN+rVV10": -0.08, "CCSD(T) on a cluster": 0.0, "HSE06-D3(BJ)": 0.08, "rev-vdW-DF2": -0.02, "RPBE": -0.08, "ωB97M-V on a cluster": -0.07}, "agreement": "The slab's 3 methods with dispersion disagree on the sign, and span 0.16 eV. RPBE, without dispersion, has the same sign as r²SCAN+rVV10.", "zero_point_term_to_add_eV": {"r²SCAN+rVV10": 0.01}}, {"quantity": "desorption energy of what leaves", "definition": "The energy of the products apart less that of the path's end. It includes the surface's relaxation afterwards, and no barrier to it was searched for.", "eV": {"r²SCAN+rVV10": 0.18, "CCSD(T) on a cluster": 0.24, "HSE06-D3(BJ)": 0.27, "rev-vdW-DF2": 0.17, "RPBE": -0.12, "ωB97M-V on a cluster": 0.24}, "agreement": "The slab's 3 methods with dispersion agree on the sign, and span 0.10 eV, or 56% of r²SCAN+rVV10's value. RPBE, without dispersion, has the opposite sign to r²SCAN+rVV10.", "zero_point_term_to_add_eV": {"r²SCAN+rVV10": -0.01}}], "rate_constants": {"about": "log₁₀ of rates in s⁻¹ over one saddle at one site, by harmonic transition-state theory. Each takes its method's energies, and r²SCAN+rVV10's quantum vibrations of the atoms that the zero-point terms cover, with those under 50 cm⁻¹ raised to that. The spread is that of the methods with dispersion. It isn't the whole error, since tunnelling, other paths, anharmonic motion and the other atoms' entropy are left out. None is given where a barrier is too low for the theory, or from a molecule that the method binds by under 3kT. They haven't been checked against measurements, and aren't rates of growth or etching.", "tables": [{"of": "From the gas over the saddle. It's for a free site and an ideal gas at 1 Torr, and holds while adsorbed molecules mostly desorb again. None is given where they would mostly fill the site.", "rates": [{"celsius": 25, "log10_per_second": {"r²SCAN+rVV10": -22.9, "CCSD(T) on a cluster": -30.4, "HSE06-D3(BJ)": -26.4, "rev-vdW-DF2": -21.8, "RPBE": -25.1, "ωB97M-V on a cluster": -27.5}, "spread_in_decades": 8.6}, {"celsius": 250, "log10_per_second": {"r²SCAN+rVV10": -11.8, "CCSD(T) on a cluster": -16.1, "HSE06-D3(BJ)": -13.8, "rev-vdW-DF2": -11.2, "RPBE": -13.1, "ωB97M-V on a cluster": -14.5}, "spread_in_decades": 4.9}, {"celsius": 600, "log10_per_second": {"r²SCAN+rVV10": -5.8, "CCSD(T) on a cluster": -8.4, "HSE06-D3(BJ)": -7.1, "rev-vdW-DF2": -5.5, "RPBE": -6.6, "ωB97M-V on a cluster": -7.4}, "spread_in_decades": 2.9}]}, {"of": "From the path's start over the saddle. The molecule can desorb instead, so this doesn't rank gases by how readily they react.", "rates": [{"celsius": 25, "log10_per_second": {"r²SCAN+rVV10": -18.6, "CCSD(T) on a cluster": -24.6, "HSE06-D3(BJ)": -21.4, "rev-vdW-DF2": -17.0, "RPBE": null, "ωB97M-V on a cluster": -22.3}, "spread_in_decades": 7.6}, {"celsius": 250, "log10_per_second": {"r²SCAN+rVV10": -5.5, "CCSD(T) on a cluster": -8.9, "HSE06-D3(BJ)": -7.1, "rev-vdW-DF2": -4.6, "RPBE": null, "ωB97M-V on a cluster": -7.6}, "spread_in_decades": 4.3}, {"celsius": 600, "log10_per_second": {"r²SCAN+rVV10": 1.4, "CCSD(T) on a cluster": null, "HSE06-D3(BJ)": 0.5, "rev-vdW-DF2": 2.0, "RPBE": null, "ωB97M-V on a cluster": null}}]}, {"of": "Backwards from the path's end over the saddle. The molecule can desorb instead, so this doesn't rank gases by how readily they react.", "rates": [{"celsius": 25, "log10_per_second": {"r²SCAN+rVV10": -15.0, "CCSD(T) on a cluster": -21.0, "HSE06-D3(BJ)": -15.6, "rev-vdW-DF2": -12.7, "RPBE": null, "ωB97M-V on a cluster": -19.3}, "spread_in_decades": 8.3}, {"celsius": 250, "log10_per_second": {"r²SCAN+rVV10": -3.2, "CCSD(T) on a cluster": -6.6, "HSE06-D3(BJ)": -3.6, "rev-vdW-DF2": -1.9, "RPBE": null, "ωB97M-V on a cluster": -5.6}, "spread_in_decades": 4.7}, {"celsius": 600, "log10_per_second": {"r²SCAN+rVV10": null, "CCSD(T) on a cluster": 1.1, "HSE06-D3(BJ)": 2.9, "rev-vdW-DF2": null, "RPBE": null, "ωB97M-V on a cluster": 1.6}}]}]}, "notes": ["A separate search over sites and conformers found no product of this equation alone that lies more than 0.05 eV below this path's."], "states": {"about": "All of these are r²SCAN+rVV10's, unless a key names another method. An atom's number is its place in the cell, and a bonded neighbour is any atom within about 1.3 times the sum of the covalent radii, which at a saddle can be a mere contact. Energies count from the surface before the step, with any arriving gas far away. An imaginary wavenumber is from DFT's curvature along a direction that the optimiser's model gave, so its size is roughly a lower limit. Stiff vibrations are the harmonic ones above 1300 cm⁻¹, of the atoms around the reacting bonds alone. A slab's gap and edges are those of the whole thin slab at its k-points, surface states and underside included, so they aren't the material's own. Those points omit Γ, so they can overstate even the slab's gap, and serve only to compare states. Where a molecule has no bound empty level, its LUMO is a state of its box. The dipole is the whole cell's, and is positive where its positive end is on top. Bader's charges are left out where their basins were doubtful, and on a slab with covalent bonds between like atoms, where their signs can mislead. Hirshfeld's are on another scale, and are usually several times smaller. ", "in_order": [{"state": "the surface before the step", "is": "a minimum", "lengths_Å": {"Ge72–Ge46": 2.42}, "stiff_vibrations_per_cm": [2106, 2128], "bonded_neighbours_Å": {"Ge46": "Ge72 2.42, Ge39 2.44, Ge40 2.44, Ge37 2.44", "Ge72": "H73 1.53, H74 1.53, Cl75 2.18, Ge46 2.42"}, "hirshfeld_charges_e": {"Ge46": 0.0, "Ge72": 0.23}, "gap_eV": {"r²SCAN+rVV10": 1.49, "HSE06-D3(BJ)": 1.82}, "band_edges_from_the_vacuum_eV": {"r²SCAN+rVV10": {"highest_filled": -4.93, "lowest_empty": -3.44}, "HSE06-D3(BJ)": {"highest_filled": -5.11, "lowest_empty": -3.29}}, "dipole_e_Å": -0.17}, {"state": "the arriving gas", "is": "a molecule of HF", "lengths_Å": {"F76–H77": 0.92}, "stiff_vibrations_per_cm": [4055], "bonded_neighbours_Å": {"F76": "H77 0.92", "H77": "F76 0.92"}, "hirshfeld_charges_e": {"F76": -0.22, "H77": 0.22}, "homo_lumo_gap_eV": {"r²SCAN+rVV10": 9.72, "HSE06-D3(BJ)": 10.73}}, {"state": "the path's start", "is": "a minimum", "energy_eV": -0.32, "lengths_Å": {"Ge72–F76": 3.66, "Ge46–H77": 4.33, "F76–H77": 0.94, "Ge72–Ge46": 2.42}, "stiff_vibrations_per_cm": [2113, 2138, 3659], "bonded_neighbours_Å": {"Ge46": "Ge72 2.42, Ge39 2.44, Ge40 2.44, Ge37 2.45", "Ge72": "H73 1.53, H74 1.53, Cl75 2.21, Ge46 2.42", "F76": "H77 0.94", "H77": "F76 0.94"}, "hirshfeld_charges_e": {"Ge46": 0.0, "Ge72": 0.24, "F76": -0.21, "H77": 0.12}, "gap_eV": {"r²SCAN+rVV10": 1.49, "HSE06-D3(BJ)": 1.82}, "dipole_e_Å": -0.2}, {"state": "the saddle", "is": "a saddle", "energy_eV": 1.58, "lengths_Å": {"Ge72–F76": 2.06, "Ge46–H77": 1.96, "F76–H77": 1.07, "Ge72–Ge46": 2.9}, "angles_deg": {"H77–F76–Ge72": 80, "Ge46–Ge72–F76": 72, "F76–H77–Ge46": 160, "Ge72–Ge46–H77": 48}, "imaginary_wavenumber_per_cm": 442, "stiff_vibrations_per_cm": [1667, 2106, 2178], "bonded_neighbours_Å": {"Ge46": "H77 1.96, Ge37 2.45, Ge39 2.45, Ge40 2.46, Ge72 2.90", "Ge72": "H73 1.52, H74 1.52, F76 2.06, Cl75 2.16, Ge46 2.90", "F76": "H77 1.07, Ge72 2.06", "H77": "F76 1.07, Ge46 1.96"}, "hirshfeld_charges_e": {"Ge46": -0.05, "Ge72": 0.37, "F76": -0.13, "H77": 0.07}, "gap_eV": {"r²SCAN+rVV10": 1.49, "HSE06-D3(BJ)": 1.82}, "dipole_e_Å": -0.23}, {"state": "the path's end", "is": "a minimum", "energy_eV": -0.08, "lengths_Å": {"Ge72–F76": 1.74, "Ge46–H77": 1.54, "F76–H77": 2.53, "Ge72–Ge46": 4.11}, "stiff_vibrations_per_cm": [2061, 2162, 2186], "bonded_neighbours_Å": {"Ge46": "H77 1.54, Ge39 2.43, Ge40 2.44, Ge37 2.44", "Ge72": "H74 1.52, H73 1.52, F76 1.74, Cl75 2.13", "F76": "Ge72 1.74", "H77": "Ge46 1.54"}, "hirshfeld_charges_e": {"Ge46": 0.05, "Ge72": 0.43, "F76": -0.24, "H77": -0.06}, "gap_eV": {"r²SCAN+rVV10": 1.49, "HSE06-D3(BJ)": 1.82}, "dipole_e_Å": -0.39}, {"state": "the surface after the step", "is": "a minimum", "lengths_Å": {"Ge46–H77": 1.54}, "stiff_vibrations_per_cm": [2037], "bonded_neighbours_Å": {"Ge46": "H77 1.54, Ge39 2.44, Ge40 2.44, Ge37 2.44", "H77": "Ge46 1.54"}, "hirshfeld_charges_e": {"Ge46": 0.05, "H77": -0.06}, "gap_eV": {"r²SCAN+rVV10": 1.49, "HSE06-D3(BJ)": 1.82}, "band_edges_from_the_vacuum_eV": {"r²SCAN+rVV10": {"highest_filled": -4.69, "lowest_empty": -3.2}, "HSE06-D3(BJ)": {"highest_filled": -4.86, "lowest_empty": -3.04}}, "dipole_e_Å": 0.0}, {"state": "the leaving gas", "is": "a molecule of GeH₂ClF", "lengths_Å": {"Ge72–F76": 1.73}, "stiff_vibrations_per_cm": [2178, 2202], "bonded_neighbours_Å": {"Ge72": "H74 1.52, H73 1.52, F76 1.73, Cl75 2.13", "F76": "Ge72 1.73"}, "hirshfeld_charges_e": {"Ge72": 0.46, "F76": -0.25}, "homo_lumo_gap_eV": {"r²SCAN+rVV10": 6.98, "HSE06-D3(BJ)": 7.77}}]}, "structures": {"about": "Positions in Å of the reacting groups and the atoms that hold them, with the vacuum along +z. The minima and saddles are r²SCAN+rVV10's. The slab is periodic in its plane, so two bonded atoms may be printed a cell apart.", "the path's start": "Ge37 1.99 8.09 14.07; Ge39 4.00 4.59 14.10; Ge40 6.02 8.09 14.03; Ge46 4.01 6.93 14.81; Ge72 4.20 7.03 17.22; H73 5.36 6.24 17.82; H74 4.14 8.44 17.82; Cl75 2.42 6.05 18.09; F76 4.04 3.46 17.99; H77 3.44 4.17 18.10", "the saddle": "Ge37 2.03 8.07 14.08; Ge39 4.00 4.64 14.04; Ge40 5.98 8.06 14.08; Ge46 4.00 6.91 14.96; Ge72 4.60 7.94 17.60; H73 6.07 7.73 17.27; H74 3.75 9.12 17.16; Cl75 4.55 8.09 19.76; F76 3.62 6.14 17.82; H77 3.65 6.21 16.75", "the path's end": "Ge37 2.00 8.08 14.05; Ge39 4.00 4.61 14.04; Ge40 6.01 8.08 14.08; Ge46 4.00 6.92 14.81; Ge72 4.87 8.25 18.60; H73 6.18 7.93 17.90; H74 3.91 9.18 17.88; Cl75 5.28 9.03 20.54; F76 4.05 6.75 18.88; H77 3.97 6.87 16.35"}, "run_times": ["relaxations with the learned potential PET-MAD and D3(BJ) (75 atoms): 45 s on 8 vCPUs (Intel Xeon).", "search for the step's paths with the learned potential PET-MAD and D3(BJ) (77 atoms): 531 s on 16 vCPUs (Intel Xeon).", "starts for a second search with the learned potential PET-MAD and D3(BJ) (77 atoms): 176 s on 8 vCPUs (AMD EPYC).", "searches for saddles and their ends with a learned potential, and not DFT (77 atoms): 38 s on one shared H100.", "single points on a second search's paths with the learned potential PET-MAD and D3(BJ) (77 atoms): 37 s on 4 vCPUs (AMD EPYC).", "search for the lowest product with the learned potential PET-MAD and D3(BJ) (77 atoms): 86 s on 16 vCPUs (Intel Xeon).", "first guesses at the step's saddles with the learned potential PET-MAD and D3(BJ) (77 atoms): 231 s on 16 vCPUs (AMD EPYC).", "relaxations with a learned potential, and not DFT (72 atoms): 8 s on one shared H100.", "checks of the proposed structures with the learned potential PET-MAD and D3(BJ) (77 atoms): 35 s on 8 vCPUs (Intel Xeon).", "single points of a molecule or a capped cluster in HSE06-D3(BJ), ωB97M-V, r²SCAN+rVV10, in a triple-zeta basis, in PySCF, 4 runs (2 to 17 atoms): 10 to 188 s each on 8 vCPUs (AMD EPYC, Intel Xeon).", "CCSD(T) of a molecule or a capped cluster in a triple-zeta basis, with MP2 in a quadruple-zeta one, in PySCF, 2 runs (14 to 17 atoms): 386 to 1,207 s each on 16 vCPUs (AMD EPYC).", "CCSD(T) of a molecule or a capped cluster in a triple-zeta basis, with MP2 in a quadruple-zeta one, in PySCF, 2 runs (2 to 5 atoms): 10 to 23 s each on 8 vCPUs (AMD EPYC, Intel Xeon).", "single points of a molecule or a capped cluster in HSE06-D3(BJ), ωB97M-V, r²SCAN+rVV10, in a triple-zeta basis, in PySCF, 3 runs (19 atoms): 137 to 170 s each on 16 vCPUs (AMD EPYC, Intel Xeon).", "CCSD(T) of a molecule or a capped cluster in a triple-zeta basis, with MP2 in a quadruple-zeta one, in PySCF, in which at least one calculation stopped for want of memory, 3 runs (19 atoms): 75 to 79 s each on 16 vCPUs (AMD EPYC, Intel Xeon).", "CCSD(T) of a molecule or a capped cluster in a triple-zeta basis, with MP2 in a quadruple-zeta one, in PySCF, 3 runs (19 atoms): 1,681 to 2,039 s each on 32 vCPUs (AMD EPYC, Intel Xeon)."]}